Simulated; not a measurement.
{"formula": "Ni3Te2Se4", "space_group": "C2/m", "property": "magnetic moments under pressure", "method": {"name": "r²SCAN, from cells of slightly less and more volume with the shape and atoms relaxed, at 0 K", "program": "dft", "known_error": "In our tests of r²SCAN on three strongly magnetic metals, the net moment's fall with pressure was within 12% of the measured one in two of them, but three times too small in YFe₂, and in 29 crystals whose d ln m/d ln V was 1 or more, another meta-GGA found no magnetic order in half, and typically differed by a factor of two in the rest."}, "notes": ["The values leave out spin–orbit coupling.", "The remaining notes are on the crystal's structure and ground state.", "Without a U, r²SCAN can turn an insulating sulfide or selenide with moments into a metal, as r²SCAN did GaV₄S₈ in our tests, though most such metals had no gap in HSE06 either.", "r²SCAN can give a metal moments that are too large, or that the real one lacks, and can choose the wrong order."], "values": {"log_moment_slope_with_log_volume": 2.89, "hydrostatic_bulk_modulus_GPa": 72.4}, "structure": {"cell": {"a": 18.99, "b": 3.717, "c": 4.999, "beta": 89.78}, "sites": [["Ni", "2a", 0, 0, 0], ["Ni", "4i", 0.3468, 0, 0.4716], ["Te", "4i", 0.2117, 0, 0.2526], ["Se", "4i", 0.1185, 0, 0.8097], ["Se", "4i", 0.4609, 0, 0.695]], "relaxed_in": "r²SCAN", "starting_structure": "a calculated one from the Open Quantum Materials Database"}, "ground_state": {"method": "r²SCAN", "program": "dft", "energy_above_hull_meV_per_atom": 24, "magnetic_order": "antiferromagnetic"}, "notes_on_the_results": {"notes": ["With 2% less and more volume (steps of 0.02 in ln V), and the shape and atoms relaxed, in the same magnetic order, the pressure changes by +1.53 and −1.37 GPa, which is a bulk modulus of 72.4 GPa. Each 1% of volume changes a by 0.35%, b by 0.30% and c by 0.35%, and the angles too.", "The integral of the spin density's size, which is 0.31 μB per atom, changes by −6.26% when squeezed and by +5.30% when stretched, so d ln m/d ln V is 2.89."]}, "run_times": {"this_property": ["r²SCAN relaxation in a fixed cell, 9 runs (18 atoms, 270 k-points, spin-polarised): from 70 s (3 steps) to 5.7 min (4 steps) on 16 vCPUs (Intel Xeon), summing to 23 min."]}}